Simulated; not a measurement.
{"formula": "Cs2Hg3S4", "space_group": "Ibam", "property": "relaxed structure and ground state", "method": {"name": "vdW-DF-cx", "program": "VASP 6.6.1", "in_general": "The crystal is relaxed with density functional theory in VASP, a plane-wave PAW code, using vdW-DF-cx, a nonlocal van der Waals functional, with spin. DFT starts from a learned potential's guess (PET-MAD or PET-OMat) where that lies near the starting structure, and from the starting structure too where the guess goes far. A few collinear magnetic orders are tried wherever a moment survives, and the relaxation keeps the starting symmetry unless such an order lowers it. All this is at 0 K, for perfectly ordered crystals, without zero-point energy, spin–orbit coupling or a Hubbard U. VASP gives the energies, forces and stresses, and our own optimiser moves the atoms and the cell, with the stress corrected for the finite cutoff."}, "values": {"volume_Å3_per_atom": 28.82, "density_g_per_cm3": 6.38, "formation_energy_eV_per_atom": -0.652, "band_gap_eV": 1.83, "least_direct_gap_eV": 1.84, "magnetic_order": "none"}, "structure": {"cell": {"a": 6.245, "b": 11.642, "c": 14.269}, "sites": [["Cs", "8j", 0.2399, 0.3803, 0], ["Hg", "4a", 0, 0, 0.25], ["Hg", "8g", 0, 0.3418, 0.25], ["S", "16k", 0.2206, 0.133, 0.1401]], "relaxed_in": "vdW-DF-cx", "starting_structure": "a measured one from the Crystallography Open Database", "before_relaxation": {"space_group": "Ibam", "cell": {"a": 6.278, "b": 11.601, "c": 14.431}, "sites": [["Cs", "8j", 0.2418, 0.3788, 0], ["Hg", "4a", 0, 0, 0.25], ["Hg", "8g", 0, 0.3402, 0.25], ["S", "16k", 0.2205, 0.1316, 0.143]]}}, "measured": ["Measured at 293 K: a = 6.278 Å, b = 11.601 Å and c = 14.431 Å (Islam et al., Chemistry of Materials, 2014; COD 4002165). The relaxed volume is 1.3% smaller. In the measured cell, the relaxed fractional coordinates put every atom within 0.05 Å of its measured place."], "notes_on_the_results": {"notes": ["Relaxed Cs₂Hg₃S₄: space group Ibam, 18 atoms in the primitive cell, 28.82 Å³ per atom, 6.38 g/cm³", "Neighbours: Cs has 8 S at 3.51 to 3.81 Å [CsS₈ cube]. Hg1 has 4 S at 2.60 Å [HgS₄ tetrahedron, angles 106 to 116°]. Hg2 has 4 S (2 at 2.36 and 2 at 3.20 Å, the nearest two 166° apart) [HgS₄, with angles of 81, 95, 96 and 166°]. S has 3 Hg (1 at 2.36, 1 at 2.60 and 1 at 3.20 Å, the nearest two 94° apart) and 4 Cs at 3.51 to 3.81 Å. The shortest Hg–Hg distance is 3.62 Å and Cs–Hg 3.89 Å.", "Formation energy: −0.652 eV per atom, from bcc Cs (space group Im-3m), β-Hg (space group I4/mmm; vdW-DF-cx puts this form 13 meV per atom lower than α-Hg) and orthorhombic S₈ (space group Fddd).", "Magnetism: no moments survive from a start with parallel spins.", "Band gap (vdW-DF-cx): 1.83 eV, indirect, from a point near k = (0, 0.29, 0) to Γ. At their nearest, the two edges' k-points lie 0.16 Å⁻¹ apart. The least direct gap is 1.84 eV, at Γ. Here k is in the reciprocal axes of the conventional cell."]}, "run_times": {"this_calculation": ["VASP, vdW-DF-cx single point, 2 runs (18 atoms): 2.3 min (12 k-points, spin-polarised, light settings) and 2.6 min (45 k-points) on 32 vCPUs.", "The learned potential PET-OMat, finite-difference Hessian to precondition DFT's relaxation (18 atoms): 11 s on 4 vCPUs (AMD EPYC).", "VASP, vdW-DF-cx relaxation (18 atoms, 12 k-points, 4 steps): 4.3 min on 32 vCPUs (AMD EPYC).", "VASP, vdW-DF-cx single point with band energies (18 atoms, 24 k-points, bands at 70 k-points): 6.5 min on 32 vCPUs (AMD EPYC).", "Together these used 8.4 vCPU-hours."]}}